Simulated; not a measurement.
{"reaction": "Zr(nPr)4 → Zr(nPr)3 + nPr", "what": "Loss of nPr from tetrapropylzirconium as a radical, in the gas", "ligands": {"nPr": "propyl"}, "about": "Each species is calculated as one uncharged molecule in vacuum, in its lowest form found, whatever its form in a real solid, liquid or vapour. Molecules are chosen to fill series, and some have never been made.", "series": ["Loss of nPr from M(nPr)4 as a radical, in the gas", "Loss of X from ZrX4 as a radical, in the gas", "Loss of nPr from Zr(nPr)Z3 as a radical, in the gas"], "method": {"program": "The DFT code, in Gaussian basis sets, with all electrons and scalar relativity (X2C).", "structures": "Shapes, conformers and spins were searched with the learned potential OrbMol-v2. The lowest few of each spin were then relaxed in PBE0-D3(BJ), which also gave the harmonic vibrations. That used x2c-TZVPPall on C and H, and the energies' basis on other atoms.", "energies": "Single points on those structures, each with a search for lower electronic states, in x2c-TZVPPall (quadruple zeta from K on) with added diffuse functions, and with no counterpoise correction. Open shells are unrestricted, and so is a singlet where that lowers it. Each species has the spin that is lowest in ωB97M-V, which is the main method. ωB97M(2) is a double hybrid. Its second-order term can fail badly for a partly filled d shell, above all in the first row.", "CCSD(T)": "On restricted Hartree–Fock orbitals, in x2c-TZVPPall, plus MP2's change on going to x2c-QZVPPall with added diffuse functions. Hf to Hg instead have cc-pwCVTZ-PP and cc-pwCVQZ-PP, with core potentials. The valence is correlated, with any shells just under it, and the rest is frozen. It isn't extrapolated to a complete basis.", "thermal_terms": "An ideal gas at 1 bar, of rigid rotors with PBE0-D3(BJ)'s unscaled harmonic vibrations. The entropy of modes under about 100 cm⁻¹ is damped by Grimme's formula. Only one conformer counts, so entropies and free energies of floppy molecules are rough. All the methods share these terms, and the spin–orbit shift.", "charges_and_bond_orders": "Intrinsic charges and spin populations come from the DFT code's own form of intrinsic atomic orbitals, and bond orders are Wiberg–Mayer indices in similar orbitals.", "spin_orbit_coupling": "Its shift is that of self-consistent two-component PBE0, in a triple-zeta basis with spin–orbit core potentials on heavy atoms. A light degenerate radical has its first-order lowering instead, and a free F, Cl or Br atom has its hydride's shift plus that lowering (an atom's from the DFT code's built-in PBE atom)."}, "check_against_measurements": "This reaction counts as unchecked, as the check had too few cases like it. On 30 measured transition metals' bond enthalpies (nearly all to F, Cl or methyl, and none of them to Zr or Hf), ωB97M-V is off by a mean of 18 kJ/mol (4.8%), and passes the marks that were set beforehand.", "check_of_the_search": "Of 139 random reactions that were searched again, with 2.5 times the effort and other random starts, 0 of 263 species and 2 of 32 saddles came out over 4 kJ/mol lower. The largest fall in a barrier was 41 kJ/mol (13%). The reaction enthalpies moved by a mean of 0.1 kJ/mol (0.04%). That leaves out 1 whose repeat hadn't ended.", "products_less_reactants": {"enthalpy_at_298_K_kJ_per_mol": {"ωB97M-V": 298.1, "PBE0-D3(BJ)": 283.0, "r²SCAN-D4": 269.7, "ωB97M(2)": 297.1, "CCSD(T)": 299.5}, "agreement": "The 5 values agree on its sign. They span 30 kJ/mol, or 10% of ωB97M-V's.", "its_parts_kJ_per_mol": {"ωB97M-V electronic energy": 308.8, "spin–orbit shift": 0.0, "PBE0-D3(BJ) zero-point energy": -12.2, "heating to 298 K": 1.6}, "PBE0-D3(BJ)_entropy_at_298_K_J_per_mol_K": 195, "ωB97M-V_Gibbs_energy_at_1_bar_kJ_per_mol": {"298 K": 240, "500 K": 198, "700 K": 157}, "D3(BJ)_dispersion's_part_of_PBE0's_value_kJ_per_mol": 19.8}, "the_broken_bond_in_PBE0-D3(BJ)": {"ligand": "nPr", "distances_Å": {"Zr–C": 2.227}, "bond_order": 0.86, "relaxed_force_constant_N_per_m": 169, "ligand's_intrinsic_charge_e": -0.36, "ligand's_Bader_charge_e": -0.55, "electronic_energy_to_part_the_unrelaxed_fragments_kJ_per_mol": 343, "their_relaxation_afterwards_kJ_per_mol": {"the rest": -13, "the ligand": -37}}, "ceilings_on_the_rate": {"method": "A rough ceiling, as no path was searched: the equilibrium constant, times the rate at which the two products would rejoin if every collision of hard spheres 5 Å across did so, and at most kT/h. A barrier to rejoining, a change of spin or the need to line up makes the real rate lower, perhaps by powers of ten. It's the forward rate alone, in the high-pressure limit, so a small molecule at a reactor's pressure can be far slower, and a surface far faster. The rates aren't checked against measurements, and an error of 10 kJ/mol changes one 8-fold at 300 °C. The methods share their entropies, whose error can be tenfold too, and isn't in the spread.", "200 °C": {"log10_of_the_rate_per_s": {"ωB97M-V": -12.7, "PBE0-D3(BJ)": -11.0, "r²SCAN-D4": -9.6, "ωB97M(2)": -12.6, "CCSD(T)": -12.9}, "spread_across_methods_in_powers_of_ten": 3.3, "in_ωB97M-V": {"set_by": "the products' parting", "ΔH_kJ_per_mol": 297, "log10_of_the_prefactor_of_exp(−ΔH/RT)_per_s": 20.1}}, "300 °C": {"log10_of_the_rate_per_s": {"ωB97M-V": -6.9, "PBE0-D3(BJ)": -5.6, "r²SCAN-D4": -4.4, "ωB97M(2)": -6.8, "CCSD(T)": -7.1}, "spread_across_methods_in_powers_of_ten": 2.7, "in_ωB97M-V": {"set_by": "the products' parting", "ΔH_kJ_per_mol": 296, "log10_of_the_prefactor_of_exp(−ΔH/RT)_per_s": 20.0}}, "400 °C": {"log10_of_the_rate_per_s": {"ωB97M-V": -2.9, "PBE0-D3(BJ)": -1.7, "r²SCAN-D4": -0.7, "ωB97M(2)": -2.8, "CCSD(T)": -3.0}, "spread_across_methods_in_powers_of_ten": 2.3, "in_ωB97M-V": {"set_by": "the products' parting", "ΔH_kJ_per_mol": 295, "log10_of_the_prefactor_of_exp(−ΔH/RT)_per_s": 20.0}}}, "species": [{"species": "Zr(nPr)4", "name": "tetrapropylzirconium", "formula": "C12H28Zr", "spin": "singlet", "starts_relaxed": {"by the learned potential": 64, "by DFT, until clearly higher": 2}, "in_PBE0-D3(BJ)": {"bonds_to_the_centre": [{"ligand": "nPr", "count": 4, "distances_Å": {"Zr–C": 2.227}, "bond_order": 0.86, "relaxed_force_constant_N_per_m": 169, "ligand's_intrinsic_charge_e": -0.36}], "angles_degrees": {"C–Zr–C": [107, 108, 109, 111, 113]}, "centre's_charge_e": {"intrinsic": 1.44, "Bader": 2.18}, "dipole_moment_D": 0.37, "highest_filled_level_eV": -6.66, "orbital_gap_eV": 5.85, "zero_point_energy_kJ_per_mol": 962.0, "entropy_at_298_K_J_per_mol_K": 643, "strongest_harmonic_infrared_bands_[cm⁻¹,km/mol]": [[3010, 109], [3021, 131], [3032, 116], [3091, 122], [3115, 175]], "atoms_Å": "Zr 0.000 0.000 0.000; C 0.342 -0.851 -3.381; C 1.397 -1.483 -2.484; C 0.882 -1.742 -1.071; H 0.707 -0.703 -4.399; H 0.029 0.133 -3.010; H -0.552 -1.477 -3.434; H 2.274 -0.827 -2.445; H 1.748 -2.410 -2.953; H 1.668 -2.174 -0.435; H 0.077 -2.495 -1.102; C 3.310 1.320 -0.494; C 2.223 1.983 -1.326; C 0.863 1.950 -0.638; H 3.098 0.258 -0.324; H 3.395 1.795 0.487; H 4.287 1.379 -0.978; H 2.528 3.013 -1.547; H 2.159 1.484 -2.299; H 0.097 2.451 -1.248; H 0.911 2.523 0.304; C -0.015 0.610 4.557; C -0.385 0.720 3.083; C 0.412 -0.211 2.174; H -0.181 -0.407 4.921; H -0.604 1.291 5.176; H 1.041 0.844 4.708; H -0.248 1.761 2.765; H -1.456 0.521 2.971; H 1.491 -0.028 2.303; H 0.253 -1.260 2.468; C -2.827 2.322 0.342; C -2.914 1.244 -0.727; C -2.197 -0.042 -0.325; H -1.791 2.616 0.538; H -3.370 3.224 0.053; H -3.247 1.967 1.287; H -2.492 1.630 -1.662; H -3.971 1.050 -0.944; H -2.356 -0.828 -1.080; H -2.629 -0.436 0.609"}}, {"species": "Zr(nPr)3", "name": "tripropylzirconium", "formula": "C9H21Zr", "spin": "doublet", "⟨S²⟩_in_ωB97M-V": 0.751, "starts_relaxed": {"by the learned potential": 52, "by DFT, until clearly higher": 2}, "in_PBE0-D3(BJ)": {"bonds_to_the_centre": [{"ligand": "nPr", "count": 2, "distances_Å": {"Zr–C": 2.198}, "bond_order": 0.9, "relaxed_force_constant_N_per_m": 157, "ligand's_intrinsic_charge_e": -0.35}, {"ligand": "nPr", "count": 1, "distances_Å": {"Zr–C": 2.216}, "bond_order": 0.87, "relaxed_force_constant_N_per_m": 165, "ligand's_intrinsic_charge_e": -0.36}], "angles_degrees": {"C–Zr–C": [113, 114, 118]}, "centre's_charge_e": {"intrinsic": 1.07, "Bader": 1.67}, "centre's_intrinsic_spin_population": 1.03, "dipole_moment_D": 0.39, "highest_filled_level_eV": -4.52, "orbital_gap_eV": 3.31, "zero_point_energy_kJ_per_mol": 718.2, "entropy_at_298_K_J_per_mol_K": 551, "strongest_harmonic_infrared_bands_[cm⁻¹,km/mol]": [[3010, 146], [3043, 62], [3088, 70], [3103, 91], [3116, 104]], "atoms_Å": "Zr 0.000 0.000 0.000; C -0.672 3.493 -1.360; C -1.769 2.443 -1.288; C -1.234 1.033 -1.497; H -0.162 3.455 -2.326; H -1.069 4.502 -1.231; H 0.084 3.327 -0.587; H -2.270 2.512 -0.315; H -2.540 2.685 -2.029; H -0.753 0.938 -2.482; H -2.067 0.295 -1.504; C 2.290 2.553 1.686; C 1.569 1.495 2.506; C 0.232 1.104 1.892; H 2.487 2.201 0.669; H 3.246 2.831 2.135; H 1.685 3.459 1.603; H 2.212 0.612 2.597; H 1.441 1.868 3.529; H -0.420 1.987 1.797; H -0.318 0.405 2.557; C 2.646 -2.052 1.235; C 2.985 -1.115 0.086; C 1.813 -0.929 -0.873; H 1.800 -1.683 1.828; H 3.485 -2.176 1.922; H 2.368 -3.040 0.862; H 3.866 -1.507 -0.436; H 3.297 -0.145 0.491; H 1.479 -1.912 -1.250; H 2.102 -0.348 -1.759"}}, {"species": "nPr", "name": "propyl radical", "formula": "C3H7", "smiles": "[CH2]CC", "spin": "doublet", "⟨S²⟩_in_ωB97M-V": 0.753}], "run_times": ["search over shapes, conformers and spins, with the learned potential OrbMol-v2, 3 runs (10 to 41 atoms): 22 to 682 s each on 4 vCPUs (AMD EPYC).", "PBE0-D3(BJ) relaxations and vibrations, in the DFT code, 2 runs (31 to 41 atoms): 587 to 785 s each on 16 vCPUs (AMD EPYC).", "single points in four functionals, with PBE0's charges and bond orders, in the DFT code, 2 runs (31 to 41 atoms): 300 to 333 s each on 16 vCPUs (AMD EPYC).", "PBE0-D3(BJ) relaxations and vibrations, in the DFT code (10 atoms): 15 s on 4 vCPUs (AMD EPYC).", "single points in four functionals, with PBE0's charges and bond orders, in the DFT code (10 atoms): 35 s on 4 vCPUs (AMD EPYC).", "PBE0 single points without and with spin–orbit coupling, in the DFT code (41 atoms): 36 s on 16 vCPUs (AMD EPYC).", "CCSD(T) in a triple-zeta basis, and MP2 in a quadruple-zeta one, in the DFT code, 2 runs (31 to 41 atoms): 100 to 168 s each on one H200.", "PBE0 single points without and with spin–orbit coupling, in the DFT code (31 atoms): 240 s on 8 vCPUs (AMD EPYC).", "PBE0 single points without and with spin–orbit coupling, in the DFT code (10 atoms): 13 s on 4 vCPUs (AMD EPYC).", "CCSD(T) in a triple-zeta basis, and MP2 in a quadruple-zeta one, in the DFT code (10 atoms): 22 s on 8 vCPUs (AMD EPYC).", "PBE0-D3(BJ) single points of the two unrelaxed fragments, in the DFT code (31 atoms): 32 s on 16 vCPUs (AMD EPYC)."]}